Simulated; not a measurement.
{"what": "One Xe atom of 4 eV hits bare Pt(111), at 45° from the normal, as an ion from a plasma would", "aimed_at": "point 13 of an evenly scattered sequence, travelling at 53° from the x axis", "series": "Other records change one of the energy, the projectile, the angle, the aim and the surface.", "method": "Born–Oppenheimer dynamics on r²SCAN forces from plane-wave PAW DFT in VASP, at a cutoff of 400 eV, with the PAW files Pt and Xe_GW, the Γ point, Gaussian smearing of 0.2 eV and no dipole correction. Our script moved the atoms by velocity Verlet, with a varying time step. The slab was relaxed in r²SCAN, to forces of 0.02 eV/Å, and starts at rest, with no thermal or zero-point motion. The Xe arrives as a neutral atom with 4 eV far from the surface, and stands for an ion that has been neutralised on its way in. The atoms at the slab's back are on weak springs, with friction and a mass of at least 16 daltons, so that they take up the shock as a deep solid would. Atoms over 5.5 Å to the side of the first contact have a weaker friction, which takes up what would have spread sideways, unless the projectile has touched them or they're off their sites. Spin-polarised states are tried as atoms come loose, but only for H and for those with two or more unpaired electrons when free, and not always for fast ones, which can be taken out from 1 Å beyond a bond's length. If a trial's state is lower, and the atom or group that gains the moment is loose, that gets the difference back as motion, having been pulled back by too high a state. Otherwise the difference is lost. Whatever comes clear of the slab is taken out of the cell, and its energy is corrected for the rest of its way by calculating it and the slab apart. The run ends 60 fs after the last atom had 1 eV or was on its way out, or at a limit of time or steps. It goes on for up to 510 fs after the hardest collision while a halogen, or a projectile heavier than He, is driven in and most of the energy is potential, since it may then rebound. If a bond has changed, an atom other than H is over 2 Å from its place, or the slab has gained or lost an atom, it's then relaxed with its back held, which is a sudden quench.", "surface": "The slab was cut from the bulk crystal, with 5 atomic layers. The lowest 2 are held at the bulk's places. For this impact it was repeated sideways, to 2.33 times the area. The cell is Pt₁₄₀, over 187 Å², and 9.0 Å thick. Here only 28 atoms count as its back, and the rest are free.", "known_errors": "This is one trajectory, and no yield or mean. The first collision changes smoothly with the aim and the energy, but what leaves and what damage stays can change wholly with a shift of a few tenths of an Å, as a real surface's vibrations would bring. The surface is undamaged, where one under a plasma is soon disordered. The electrons stay in their ground state, so an ion's neutralisation energy and any heating of the electrons are left out. The usual cells' sizes and frictions were tested with the learned potential NEP89 and a ZBL repulsion, on 780 impacts of Ar at 25 to 75 eV on 13 surfaces, against cells of about 800 to 1,500 atoms, which for the amorphous ones were wider but no deeper. The projectile's fate was the same in 97%, and the energy that it kept differed by a mean 0.4% of the impact's. Where either cell lost an atom off its top, both lost as many in about 70%. The counts of broken bonds differed by 28% of their mean. In r²SCAN this method passed our check against measured scattering and trapping of noble gases on Pt and W, which doesn't test damage or sputtering. For Xe of 4 to 14 eV on Pt(111), the 89 of 96 trajectories that left at the measured angles lost a mean 47% of their energy, against 53% measured at 800 K (Rettner, Barker and Bethune, Phys. Rev. Lett. 67, 2183 (1991), read off a later replot). Their mean error was 11% of the loss, and 34% of its larger changes, of which 94% had the right sign. That met the mark that we had set beforehand. Of He atoms of 8, 15 and 25 eV on W(100), in a narrower cell of 64 atoms with the c(2×2) reconstruction, 0 of 32, 4 of 32, 9 of 32 weren't reflected, which a thin slab and a short run overstate, against 1%, 6%, 20% measured (van Gorkum and Kornelsen, Radiat. Eff. 52, 25 (1980)). That met the mark that we had set beforehand.", "doubts": ["Some of these results are doubtful; see the notes after them."], "depths": "Depths count down from the host's top, which is the highest atom of its own elements in the slab at rest, outside any loose molecule, and are negative above that. Bonds are judged by distance.", "first_atoms_near_the_line_of_flight_in_r²SCAN": [{"atom": "Pt", "depth_Å": 0.0, "off_the_line_by_Å": 0.94, "bonded_to": "9 Pt", "its_shortest_bond_Å": 2.77, "Bader_charge_e": -0.05}, {"atom": "Pt", "depth_Å": 0.0, "off_the_line_by_Å": 1.9, "bonded_to": "9 Pt", "its_shortest_bond_Å": 2.77, "Bader_charge_e": -0.05}, {"atom": "Pt", "depth_Å": 0.0, "off_the_line_by_Å": 1.54, "bonded_to": "9 Pt", "its_shortest_bond_Å": 2.77, "Bader_charge_e": -0.05}, {"atom": "Pt", "depth_Å": 2.33, "off_the_line_by_Å": 1.54, "bonded_to": "12 Pt", "its_shortest_bond_Å": 2.77, "Bader_charge_e": 0.04}], "outcome_in_r²SCAN": "The Xe is reflected, and keeps 2.49 eV (62.2% of its energy). Nothing else leaves within 497 fs. No bond is left broken or new.", "the_trajectory_in_r²SCAN": {"fs": 497, "steps": 88, "the_projectile's_greatest_depth_Å": -2.08, "its_closest_approaches_Å": {"Pt": 2.37}, "what_came_clear": [{"what": "Xe", "through": "the top", "clear_after_fs": 437, "kinetic_energy_far_away_eV": 2.49, "degrees_from_the_normal": 63, "turned_by_degrees": 72, "cost_of_the_rest_of_its_way_when_taken_out_eV": 0.15}], "greatest_kinetic_energy_of_one_of_the_slab's_atoms_eV": {"Pt": {"in_the_trajectory": 0.35, "from_a_head-on_collision_of_two_free_atoms": 3.85}}, "where_the_energy_is_at_the_end_eV": {"the_motion_of_all_that_left": 2.49, "the_motion_of_all_that_stayed": 0.44, "potential_energy": 0.55, "taken_up_by_friction": 0.39, "lost_in_changes_of_electronic_state": -0.03, "lost_by_the_total's_error": 0.15}, "some_steps": {"columns": ["fs", "the projectile's depth, Å", "its kinetic energy, eV", "its nearest atom, Å", "the slab's kinetic energy, eV", "the potential energy, eV"], "rows": [[1.3, -4.24, 4.07, "Pt 4.47", 0.0, -0.07], [27.2, -3.79, 4.1, "Pt 3.91", 0.0, -0.1], [53.6, -3.33, 4.12, "Pt 3.36", 0.0, -0.13], [80.1, -2.86, 4.05, "Pt 2.86", 0.0, -0.05], [107.3, -2.42, 3.42, "Pt 2.46", 0.02, 0.55], [125.1, -2.21, 2.71, "Pt 2.37", 0.15, 1.14], [137.1, -2.12, 2.49, "Pt 2.42", 0.33, 1.18], [173.1, -2.1, 2.39, "Pt 2.57", 0.52, 1.08], [245.1, -2.62, 2.66, "Pt 3.05", 0.42, 0.87], [311.1, -3.3, 2.73, "Pt 3.57", 0.51, 0.66], [347.1, -3.69, 2.71, "Pt 3.86", 0.66, 0.49], [419.1, -4.42, 2.65, "Pt 4.67", 0.59, 0.48], [461.1, null, null, null, 0.4, 0.64]]}}, "the_hardest_collision": {"about": "The step with the greatest force on the projectile, before anything had left. Its potential energy counts from the slab at rest and the projectile far away, and is a single point in each method on r²SCAN's structures. ", "fs": 125.1, "depth_Å": -2.21, "nearest_atom": "Pt", "distance_Å": 2.37, "r²SCAN_force_eV_per_Å": 4.9, "the_projectile's_kinetic_energy_eV": 2.71, "potential_energy_eV": {"r²SCAN": 1.14, "r²SCAN+rVV10": 0.84, "PBEsol": 0.76, "RPBE": 1.81}, "the_methods'_spread": "1.05 eV, which is 26% of the impact's energy"}, "starting_structure": {"about": "36 atoms at and beneath the first contact, relaxed in r²SCAN. All places are in Cartesian Å, with x and y from the aim, and z from the host's top. The line of flight crosses x = y = 0 at z = 2.00.", "cell": [[14.422, 2.776, 0.0], [-9.615, 11.102, 0.0], [0.0, 0.0, 23.0]], "atoms": ["Pt -0.67 -0.59 0.00", "Pt 1.74 -1.98 0.00", "Pt -3.07 0.80 0.00", "Pt -0.66 2.18 0.00", "Pt -3.07 -4.75 0.00", "Pt 1.74 -4.75 0.00", "Pt -3.07 3.57 0.00", "Pt -5.47 -3.37 0.00", "Pt 4.14 -3.37 0.00", "Pt 4.14 2.19 0.00", "Pt -0.66 -3.37 0.00", "Pt -3.07 -1.98 0.00", "Pt 1.74 0.80 0.00", "Pt -5.47 -0.59 0.00", "Pt 4.14 -0.59 0.00", "Pt 1.74 3.57 0.00", "Pt -0.66 -6.14 0.00", "Pt -5.47 2.18 0.00", "Pt -1.46 -1.98 -2.33", "Pt 0.94 -0.59 -2.33", "Pt -1.46 0.80 -2.33", "Pt 0.94 -3.36 -2.33", "Pt -3.87 -0.59 -2.33", "Pt 0.94 2.19 -2.33", "Pt -1.46 -4.75 -2.33", "Pt -3.87 -3.36 -2.33", "Pt 3.34 -1.98 -2.33", "Pt 3.34 0.80 -2.33", "Pt -3.87 2.19 -2.33", "Pt -1.47 3.58 -2.33", "Pt 0.14 -1.97 -4.62", "Pt -2.27 -0.58 -4.62", "Pt 0.14 0.80 -4.62", "Pt -2.27 -3.36 -4.62", "Pt 2.54 -0.59 -4.62", "Pt -2.26 2.19 -4.62"]}, "notes_on_the_results": {"doubts": ["The total energy fell by up to 0.15 eV (4% of the impact's energy).", "The total energy's final error, of 0.15 eV (4% of the impact's energy), is over a tenth of the little that the projectile lost."]}, "run_times": ["r²SCAN relaxation in VASP (140 atoms): 4,048 s on 32 vCPUs (AMD EPYC).", "single points of a free atom or molecule in VASP, in several spin states (r²SCAN) (1 atoms): 139 s on 16 vCPUs (AMD EPYC).", "a leg of a r²SCAN trajectory in VASP, 2 runs (141 atoms): 1,769 to 12,158 s each on 32 vCPUs (AMD EPYC).", "single points in VASP (r²SCAN, r²SCAN+rVV10, PBEsol, RPBE), 2 runs (140 to 141 atoms): 1,139 to 1,447 s each on 32 vCPUs (Intel Xeon).", "single points of a free atom or molecule in VASP, in several spin states (r²SCAN, r²SCAN+rVV10, PBEsol, RPBE) (1 atoms): 111 s on 16 vCPUs (AMD EPYC).", "r²SCAN single point in VASP, with Bader's charges by critic2 (140 atoms): 1,088 s on 32 vCPUs (Intel Xeon)."]}